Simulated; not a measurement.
{"step": "Mo(CH2CHCH2)Cp(CO)2* → Mo(CH2CHCH2)(CO)2* + (Cp)*", "abbreviations": {"Cp": "cyclopentadienyl, C5H5"}, "face": "Mo(321)", "about": "Part of a network of reactions for the thermal atomic layer deposition of Mo on itself. The slab was cut from the crystal at rev-vdW-DF2's lattice (a = 3.149 Å), and is 8.2 Å thick, with its lowest 45% of atoms held. It has narrow (110) terraces, between close-packed steps. In rev-vdW-DF2's tests of this slab with Cl, CO and an adatom, a finer k-mesh than the energies' moved an energy of adsorption by up to 0.02 eV (0.9%), a wider cell (where the site was the same) by 0.010 eV (0.5%), and more held layers by 0.007 eV (0.4%), where the percentages are of those energies' mean size.", "method": "Plane-wave PAW DFT in our DFT code. rev-vdW-DF2 made the structures and vibrations, from starts that learned potentials proposed, and r²SCAN+rVV10, optB88-vdW and RPBE are single points on those structures. optB88-vdW is close kin to rev-vdW-DF2, so their agreement shows little, and RPBE has no dispersion, so it binds large fragments too weakly. A star marks what is adsorbed. Each fragment is alone in its cell on a clean face, where a film that grows is crowded and rough. Energies are electronic, with no zero-point energy unless they say so. The slab is Mo99, with its lowest 45 atoms held, in a cell of 1.67 nm² by 25 Å, with a dipole correction. Its k-mesh is 2×2 shifted for structures and 2×2 shifted for energies, which are extrapolated from a Gaussian smearing of 0.2 eV. Each energy had a search for lower electronic states. rev-vdW-DF2's also tested for a magnet, and the other methods have spin only where it found one. Wavenumbers are with the slab held still, so by the reduced mass the stretch of a bond to one of its atoms is too low, by up to about half where that atom is much the lighter. Reactants and products are each at their lowest found, and apart, from runs that aren't among those timed here. For a metal complex that any cycle doses, a whole silane, H2, O2, O3 and N2O, that is only among the forms in which it lands from the gas. Free molecules and solids were relaxed in rev-vdW-DF2 too, in cells and meshes of their own, and each method has one cutoff for them and the slab. Atoms count as bonded within 1.22 times the sum of their covalent radii plus 0.1 Å, and hollows of different stacking aren't told apart.", "search": "The learned potential PET-MAD began 32 scans, and refined the lowest, which it also tried at 24 other places. Another learned potential climbed from 32 copies of the lowest tops. A second search began from a low pose of Mo(CH2CHCH2)Cp(CO)2* that DFT had relaxed. DFT tried 4 of the lowest paths, and a lower one may exist. Moves between sites and conformers are taken to be faster than the step. One calculator jumped between all these structures, which is the likely cause of any warning on its trajectory's energy.", "known_errors": ["Against 15 barriers of small molecules on Ru, Rh, Ir and NiAl, derived from measurements (three are those of functionals that match molecular beams, one of them RPBE), the mean absolute error was 0.41 eV (46% of the mean size) in rev-vdW-DF2, 0.50 (55%) in r²SCAN+rVV10, 0.35 (39%) in optB88-vdW and 0.16 (18%) in RPBE. On average rev-vdW-DF2 put the 7 from the gas 0.56 eV (77%) too low, the 5 splittings on the surface 0.29 eV (31%) too low and the 3 recombinations 0.28 eV (22%) too high. In rev-vdW-DF2, 29 differences between them of over 0.2 eV (0.87 on average) were 58% off, and 86% had the right sign. So rev-vdW-DF2 missed our pass mark (0.2 eV and 25%, with differences under 50% off and 85% right in sign). RPBE met it. Trends between faces are barely tested. No measured case had a halogen, a precursor or a large ligand, or was on Mo or a silicide.", "In all 26 whole reactions that were checked against tabulated enthalpies (of metal halides, carbonyls and RuO₄), all four methods put the way from the gaseous precursor to the film too far uphill, by a mean 1.6 to 1.9 eV a molecule (47% to 57% of the mean size). Their spread doesn't show this error, and how it's shared among the steps is unknown.", "A random 162 steps were searched again on PET-MAD alone, about three times as hard and from another seed. In rev-vdW-DF2 its top was over 0.1 eV lower (about 14% of a typical barrier) in 24, and that much higher in 11. Only 10 of the lower ones were converged saddles that lead to the products, and those were at most 0.5 eV lower.", "As a test of the program alone, VASP made r²SCAN+rVV10 single points on the same structures for 1099 steps of smaller fragments without spin. Its barriers differed from our DFT code's by a mean 0.004 eV (0.6% of their mean size), and by at most 0.03."], "outcome": "The top is a saddle that was converged on DFT's forces, with a negative curvature along its mode. DFT relaxations from its two sides gave the structures before and after it. Those could stop at 0.05 eV/Å, so either may be a shelf and no true minimum.", "top_above_the_reactants_eV": {"rev-vdW-DF2": 0.53, "r²SCAN+rVV10": 0.59, "optB88-vdW": 0.51, "RPBE": 0.44, "range": "0.15 eV, 29% of their mean size (0.08 eV without RPBE)"}, "top_above_the_free_molecule_eV": {"rev-vdW-DF2": -5.16, "r²SCAN+rVV10": -5.76, "optB88-vdW": -4.66, "RPBE": -1.91, "range": "3.85 eV, 88% of their mean size (1.10 eV without RPBE)", "signs": "agree"}, "reaction_energy_eV": {"rev-vdW-DF2": -1.44, "r²SCAN+rVV10": -1.68, "optB88-vdW": -1.57, "RPBE": -2.06, "range": "0.62 eV, 37% of their mean size (0.24 eV without RPBE)", "signs": "agree"}, "rates": {"about": "By transition-state theory, at kT/h over the highest in free energy of the top and the two sides, with no tunnelling, diffusion or count of equivalent paths. Where two fragments meet, a constant is per site, and is to be multiplied by both coverages. The adsorbate's atoms vibrate harmonically on a rigid slab, with imaginary modes and those under 50 cm⁻¹ raised to that, which understates the entropy of what is loosely bound.", "°C": [200, 300, 400], "forward": {"rev-vdW-DF2_zero_point_change_to_the_top_eV": -0.09, "rev-vdW-DF2_prefactor_over_the_top_at_300_°C_per_s": "1.0e+13", "log10_rate_constant_per_s": {"rev-vdW-DF2": [8.3, 9.2, 9.8], "r²SCAN+rVV10": [7.6, 8.6, 9.3], "optB88-vdW": [8.4, 9.3, 9.9], "RPBE": [9.2, 9.9, 10.5], "range": [1.6, 1.3, 1.2], "range_without_RPBE": [0.8, 0.7, 0.6]}}, "backward": {"rev-vdW-DF2_zero_point_change_to_the_top_eV": -0.14, "rev-vdW-DF2_prefactor_over_the_top_at_300_°C_per_s": "1.2e+12", "log10_rate_constant_per_s": {"rev-vdW-DF2": [-7.4, -4.0, -1.6], "r²SCAN+rVV10": [-10.7, -6.7, -3.9], "optB88-vdW": [-8.7, -5.0, -2.5], "RPBE": [-13.2, -8.7, -5.6], "range": [5.8, 4.7, 4.0], "range_without_RPBE": [3.3, 2.7, 2.3]}}, "from_the_gas": {"about": "Of an ideal gas that is trapped at every collision, and then either leaves or takes this step, on 15 sites a nm².", "collisions_per_site_and_s_at_10_Pa": [5000.0, 4600.0, 4200.0], "log10_chance_per_collision": {"rev-vdW-DF2": [0.0, 0.0, 0.0], "r²SCAN+rVV10": [0.0, 0.0, 0.0], "optB88-vdW": [0.0, 0.0, 0.0], "RPBE": [0.0, 0.0, 0.0], "range": [0.0, 0.0, 0.0], "range_without_RPBE": [0.0, 0.0, 0.0]}}}, "in_rev-vdW-DF2": {"apart": {"Mo(CH2CHCH2)Cp(CO)2*": "Mo to 6 Mo; C to 3 Mo (×3); H to 1 Mo (×3); C to 1 Mo (×6); C to 2 Mo; O to 1 Mo (×2)", "Mo(CH2CHCH2)(CO)2*": "Mo to 6 Mo; C to 1 Mo; C to 2 Mo; C to 4 Mo; O to 2 Mo (×2); C to 3 Mo", "(Cp)*": "C to 1 Mo (×4); C to 2 Mo"}, "along_the_path": {"before": {"eV_against_the_top_on_the_structures_mesh": -0.52, "parting_Mo1–C16_Å": 2.56, "bonded": "Mo to 6 Mo; C to 3 Mo (×3); H to 1 Mo (×3); C to 1 Mo (×6); C to 2 Mo; O to 1 Mo (×2)"}, "top": {"eV_against_the_top_on_the_structures_mesh": 0.0, "parting_Mo1–C16_Å": 3.49, "bonded": "Mo to 6 Mo; C to 3 Mo (×3); H to 1 Mo (×3); C to 1 Mo (×5); C to 2 Mo (×2); O to 1 Mo (×2)"}, "after": {"eV_against_the_top_on_the_structures_mesh": -0.23, "parting_Mo1–C16_Å": 3.97, "bonded": "Mo to 6 Mo; C to 3 Mo (×4); H to 1 Mo (×3); C to 1 Mo (×5); C to 2 Mo; O to 1 Mo (×2)"}}, "at_the_top": {"bonds_to_the_slab_Å": {"Mo1–Mo(s)": [2.56, 2.62, 2.9, 2.98, 3.0, 3.09], "C2–Mo(s)": [2.26, 2.29, 2.42], "H3–Mo(s)": [2.08], "H4–Mo(s)": [1.97], "C5–Mo(s)": [2.6], "C7–Mo(s)": [2.42], "H9–Mo(s)": [2.04], "C10–Mo(s)": [2.49, 2.65], "C12–Mo(s)": [2.38, 2.48], "C14–Mo(s)": [2.28], "C16–Mo(s)": [2.44], "C18–Mo(s)": [2.26], "C20–Mo(s)": [2.09, 2.26, 2.32], "O21–Mo(s)": [2.09], "C22–Mo(s)": [2.21, 2.33, 2.59], "O23–Mo(s)": [2.21]}, "own_bonds_Å": {"C2–H3": 1.14, "C2–H4": 1.19, "Mo1–C5": 2.46, "C2–C5": 1.48, "Mo1–C7": 2.24, "C5–C7": 1.46, "C7–H9": 1.16, "C10–C12": 1.49, "C12–C14": 1.46, "C14–C16": 1.42, "C10–C18": 1.48, "C16–C18": 1.45, "Mo1–C20": 2.2, "C20–O21": 1.32, "Mo1–C22": 2.1, "C22–O23": 1.26}, "bader_charge_e": -3.3, "bader_charges_e": {"Mo1": 0.74, "C2": -0.51, "C5": -0.15, "C7": -0.38, "C10": -0.25, "C12": -0.28, "C14": -0.16, "C16": -0.13, "C18": -0.24, "C20": -0.14, "O21": -1.07, "C22": 0.15, "O23": -1.12}, "work_function_eV": {"clean": 4.46, "with_it": 4.05}, "d_band_centre_of_the_bonded_atoms_when_clean_eV": -0.19, "largest_move_of_a_slab_atom_Å": 0.3, "wavenumbers_cm-1": "67i 84 86 140 143 151 175 188 202 215 229 257 270 273 289 306 314 327 353 365 372 385 406 444 480 485 528 541 626 630 677 697 706 730 763 833 846 871 901 903 908 993 1001 1012 1035 1055 1082 1138 1151 1157 1180 1209 1266 1299 1313 1332 1353 1359 1376 1897 2214 2487 2960 2986 2999 3020 3035 3095 3119", "structure_Å": "Mo1 0.00 0.00 0.83; C2 -3.23 -1.22 0.66; H3 -4.25 -1.22 1.16; H4 -3.01 -2.38 0.53; C5 -2.20 -0.77 1.62; H6 -2.54 -0.08 2.40; C7 -1.07 -1.64 1.92; H8 -0.64 -1.52 2.92; H9 -1.35 -2.76 1.80; C10 4.72 -2.31 1.64; H11 5.73 -2.55 1.98; C12 3.65 -3.35 1.64; H13 3.89 -4.42 1.68; C14 2.47 -2.83 2.33; H15 1.69 -3.45 2.77; C16 2.67 -1.45 2.54; H17 2.03 -0.78 3.11; C18 4.01 -1.09 2.11; H19 4.53 -0.23 2.55; C20 1.70 1.35 0.45; O21 2.32 2.19 1.24; C22 -1.09 1.76 1.21; O23 -1.83 2.42 1.99; Mo(s) 2.01 0.37 -1.37; Mo(s) -0.36 -1.00 -1.50; Mo(s) -0.15 2.08 -0.76; Mo(s) -2.46 0.53 -0.62; Mo(s) -0.18 -3.01 0.14; Mo(s) 2.12 -2.00 0.23; Mo(s) -2.77 -2.36 -1.42; Mo(s) -4.93 -0.65 -0.72; Mo(s) 4.15 -3.45 -0.69; Mo(s) 4.54 -0.44 0.01; Mo(s) 2.30 3.29 -0.54; Mo(s) -2.11 3.55 0.11"}}, "notes": ["Whatever has over nine atoms other than H is in a wider cell than the rest. Each energy is taken against its own cell's clean slab."], "doubts": ["Some of these results are doubtful; see the notes after them."], "notes_on_the_results": {"doubts": ["Mo(CH2CHCH2)Cp(CO)2* has a ring that lies on the slab, and holds its Mo by only one carbon, so it's well on the way to splitting."]}, "run_times": ["a search for a fragment's poses with the learned potential PET-MAD (122 atoms): 4,320 s on 16 vCPUs (Intel Xeon).", "a search for a step's saddles with the learned potential PET-MAD, 2 runs (122 atoms): 1,056 to 1,611 s each on 16 vCPUs (Intel Xeon).", "rev-vdW-DF2 search for a saddle and its ends in our DFT code, with the learned potential PET-MAD choosing the steps, 3 runs (122 atoms): 957 to 3,936 s each on 16 vCPUs (AMD EPYC, Intel Xeon).", "rev-vdW-DF2 relaxation of a slab in our DFT code (99 atoms): 82 s on 16 vCPUs (AMD EPYC).", "rev-vdW-DF2 single point on a slab in our DFT code, with a search for lower electronic states, 3 runs (99 to 122 atoms): 57 to 800 s each on 16 vCPUs (AMD EPYC, Intel Xeon).", "r²SCAN+rVV10 single point on a slab in our DFT code, with a search for lower electronic states, 2 runs (99 to 122 atoms): 197 to 686 s each on 16 vCPUs (AMD EPYC, Intel Xeon).", "optB88-vdW single point on a slab in our DFT code, with a search for lower electronic states, 2 runs (99 to 122 atoms): 76 to 90 s each on 16 vCPUs (AMD EPYC, Intel Xeon).", "RPBE single point on a slab in our DFT code, with a search for lower electronic states, 2 runs (99 to 122 atoms): 51 to 128 s each on 16 vCPUs (AMD EPYC, Intel Xeon).", "searches for saddles and their ends with a learned potential, and not DFT (122 atoms): 63 s on one shared H100.", "rev-vdW-DF2 force constants of an adsorbate by finite differences in our DFT code, 4 runs (122 atoms): 1,144 to 3,334 s each on 16 vCPUs (AMD EPYC, Intel Xeon)."]}